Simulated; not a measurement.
{"formula": "Li7H5O", "space_group": "Cmcm", "property": "orbital make-up of the electronic states", "method": {"name": "r²SCAN, with Löwdin's projections of the states", "program": "our DFT code", "known_error": "In our tests on 61 crystals, our DFT code and VASP agreed within 0.05 eV on a centre and 1 point on a share nine times in ten, but another choice of orbitals often changes a share by 10 to 60% of itself, and typically moves a centre by 0.1 eV, or by 0.3 for an early metal's d and 0.7 for a metal's p."}, "notes": ["Our DFT code projects the states on free atoms' orbitals, made orthogonal by Löwdin's method, and our own script averages over energy, so counts and shares are approximate.", "A shell's centre is the mean energy of the middle 80% of its filled states, over all its element's atoms, and its marks are the means around their 10% and 90% points. Its count includes its share of the bonds, so a formally empty shell has one too.", "What a shell has below the lowest energy that is counted, as in the 2s bands of N, O and F, is left out, so its count can be short.", "Energies are from the valence-band top, and states are counted down to −12 eV. A shell may have gaps between its marks, so its centre is a mean and needn't be a level. Weight in a distant band can pull a mark far out, and the centre too.", "The shares of the highest filled and the lowest empty state are means over any states that are degenerate with them. Those within 0.3 eV can differ, since a flatter band nearby can outweigh that state.", "The remaining notes are on the crystal's structure and ground state.", "The gap in r²SCAN is typically 20 to 30% too narrow, by our tests."], "caution": "Some of these results are doubtful; see the notes after them.", "values": {"filled_shells": {"O 2p": {"electrons_per_atom": 5.5, "centre_eV": -1.32, "lower_mark_eV": -2.5, "upper_mark_eV": -0.3}, "H 1s": {"electrons_per_atom": 1.6, "centre_eV": -2.02, "lower_mark_eV": -3.8, "upper_mark_eV": -0.5}}, "shares_within_0.3_eV_of_the_valence_band_top_percent": {"O 2p": 58, "H 1s": 39, "the rest": 4}, "shares_within_0.3_eV_of_the_conduction_band_bottom_percent": {"O 2p": 2, "H 1s": 1, "the rest": 96}, "shares_of_the_highest_filled_state_percent": {"O 2p": 98, "the rest": 2}, "shares_of_the_lowest_empty_state_percent": {"O 2p": 6, "the rest": 94}}, "structure": {"cell": {"a": 2.82, "b": 9.384, "c": 16.067}, "sites": [["Li", "4c", 0, 0.4302, 0.25], ["Li", "8f", 0, 0.0895, 0.6154], ["Li", "8f", 0, 0.2025, 0.1822], ["Li", "8f", 0, 0.3654, 0.5365], ["O", "4c", 0, 0.8002, 0.25], ["H", "4a", 0, 0, 0], ["H", "8f", 0, 0.2743, 0.074], ["H", "8f", 0, 0.4581, 0.6499]], "relaxed_in": "r²SCAN", "starting_structure": "a calculated one from the Alexandria database"}, "ground_state": {"method": "r²SCAN", "program": "our DFT code", "energy_above_hull_meV_per_atom": 46, "magnetic_order": "none"}, "notes_on_the_results": {"notes": ["The rest of the states lies in shells that aren't named, such as most elements' outer s, or in no orbital, as between the atoms. At the conduction-band bottom it is so large that the named shells are a poor description. Most metals' empty p shells aren't projected on, so their neighbours' counts and shares take in part of that weight."]}, "run_times": {"this_property": ["Our DFT code, r²SCAN single point with density of states (26 atoms, 243 k-points, 1,600-point k-mesh for the density of states): 37 s on 16 vCPUs (Intel Xeon)."]}}